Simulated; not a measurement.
{"formula": "MnSe", "space_group": "P6_3/mmc", "property": "band gap and magnetic moments under pressure", "method": {"name": "r²SCAN, from cells of slightly less and more volume with the shape and atoms relaxed, at 0 K", "program": "our DFT code", "known_error": "In our tests of r²SCAN on nine mostly stiff crystals without moments, the gap's dE/d ln V was on average 1.0 eV from the measured one and its dE/dP 7 meV per GPa, though a soft crystal's error per GPa can be many times that, and those tests say nothing of a magnet's slopes."}, "notes": ["The remaining notes are on the crystal's structure and ground state.", "A real form can lie above another if it is made at high pressure or temperature. DFT can also misrank two forms, as r²SCAN puts rutile above anatase, and hcp Co above bcc.", "The competing phase MnSe in space group F-43m has its ions in tetrahedra, and isn't the usual form, which is rock salt.", "r²SCAN can choose the wrong magnetic order, or give one to a crystal that really has none."], "caution": "The crystal's structure or ground state is in some doubt; see the notes after the results.", "values": {"gap_slope_with_pressure_meV_per_GPa": -68.7, "gap_slope_with_log_volume_eV": 4.79, "least_direct_gap_slope_with_log_volume_eV": 2.58, "log_moment_slope_with_log_volume": 0.24, "hydrostatic_bulk_modulus_GPa": 69.7}, "structure": {"cell": {"a": 3.812, "c": 6.272}, "sites": [["Mn", "2a", 0, 0, 0], ["Se", "2c", "1/3", "2/3", 0.25]], "relaxed_in": "r²SCAN", "starting_structure": "a calculated one from the Materials Project"}, "ground_state": {"method": "r²SCAN", "program": "our DFT code", "energy_above_hull_meV_per_atom": 14, "band_gap_eV": 1.14, "magnetic_order": "antiferromagnetic"}, "repeats": [{"of": "a calculation under pressure", "report": ["This is VASP's calculation of the response to pressure, in r²SCAN, after the crystal was relaxed again.", "Under pressure: with 2% less and more volume (steps of 0.02 in ln V), and the shape and atoms relaxed, in the same magnetic order, the pressure changes by +1.45 and −1.35 GPa, which is a bulk modulus of 70.0 GPa.", "The r²SCAN gap changes by −97 meV when squeezed and by +93 meV when stretched, so dE/d ln V is 4.73 eV and dE/dP is −67.5 meV per GPa.", "The least direct gap changes by −52 meV when squeezed and by +48 meV when stretched, so its dE/d ln V is 2.50 eV and its dE/dP is −35.7 meV per GPa.", "The integral of the spin density's size, which is 2.29 μB per atom, changes by −0.49% when squeezed and by +0.47% when stretched, so d ln m/d ln V is 0.24.", "To allow for noise, this repeat takes a kink 1.5 times as large as a first run would. It may leave a strained cell's shape less fully relaxed, and doesn't refine its search for the band edges."], "run_times": {"this_calculation": ["The learned potential PET-OMat, finite-difference Hessian to precondition DFT's relaxation, 4 runs (4 atoms): 1 to 8 s each on 4 vCPUs (AMD EPYC), summing to 11 s."]}}], "notes_on_the_results": {"notes": ["With 2% less and more volume (steps of 0.02 in ln V), and the shape and atoms relaxed, in the same magnetic order, the pressure changes by +1.45 and −1.34 GPa, which is a bulk modulus of 69.7 GPa. Each 1% of volume changes a by 0.35% and c by 0.30%.", "The r²SCAN gap changes by −98 meV when squeezed and by +93 meV when stretched, so dE/d ln V is 4.79 eV and dE/dP is −68.7 meV per GPa.", "The least direct gap changes by −53 meV when squeezed and by +50 meV when stretched, so its dE/d ln V is 2.58 eV and its dE/dP is −37.0 meV per GPa.", "The integral of the spin density's size, which is 2.29 μB per atom, changes by −0.50% when squeezed and by +0.47% when stretched, so d ln m/d ln V is 0.24.", "The remaining notes are on the crystal's structure and ground state.", "The crystal lies 14 meV per atom above another structure of this formula, a measured one (COD 1010117) in space group F-43m.", "Without a U, the gap in r²SCAN of a compound with moments on an open d shell can be several times too narrow."]}, "run_times": {"this_property": ["Our DFT code, r²SCAN relaxation in a fixed cell, 5 runs (4 atoms, 600 k-points, spin-polarised, 1 step): 5 to 7 s each on 16 vCPUs (AMD EPYC), summing to 30 s.", "Our DFT code, r²SCAN single point with band energies, 3 runs (4 atoms, 600 k-points, bands at 63 k-points, spin-polarised): 11 to 12 s each on 4 vCPUs (AMD EPYC), summing to 34 s.", "Together these used 10 vCPU-minutes."]}}